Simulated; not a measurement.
{"material": "amorphous Hf₆₇Al₂₇Zr₆ oxide", "nominal_atomic_percent": {"Al": 9.42, "Hf": 23.39, "O": 65.1, "Zr": 2.09}, "how_its_cells_were_made": "The learned potential PET-MAD-S 1.6 cooled 6 melts of about 102 atoms (starting temperature 4000 to 4500 K) at 87 to 99 K/ps, with its pressure corrected to DFT's, to 45% of their starting temperature, and then to 300 K in a few ps. VASP, in r²SCAN+rVV10 without spin, then relaxed each glass's atoms and volume at 0 K. Springs kept the hot anions from pairing. So fast a quench leaves more disorder than a real glass has, and the composition may really crystallise or unmix.", "cell": "Number 5 of 6. One cell's values scatter about the glass's.", "atoms_in_the_cell": {"Al": 10, "Hf": 24, "O": 67, "Zr": 2}, "structure": {"method": "A learned potential's quench, last relaxed in r²SCAN+rVV10 by our DFT code.", "cubic_cell_side_angstrom": 10.69, "positions_angstrom": {"Al": [[4.64, 0.22, 2.49], [10.02, 1.71, 4.3], [6.86, 9.09, 0.88], [8.33, 3.61, 2.04], [10.27, 10.32, 2.34], [3.49, 8.93, 5.35], [7.16, 0.76, 3.19], [8.44, 9.76, 5.0], [7.14, 1.58, 6.16], [5.18, 8.03, 9.01]], "Hf": [[8.1, 4.1, 5.82], [2.66, 3.18, 8.81], [1.29, 7.66, 3.94], [8.42, 6.85, 8.59], [4.22, 0.73, 7.65], [9.95, 6.84, 1.46], [7.65, 10.05, 8.34], [3.88, 7.59, 1.79], [2.17, 6.95, 9.26], [5.37, 2.74, 0.86], [6.6, 6.07, 0.97], [3.69, 5.82, 6.38], [8.32, 1.38, 10.63], [0.12, 9.5, 10.04], [2.55, 4.76, 1.33], [0.48, 4.53, 4.07], [10.66, 4.19, 10.3], [2.09, 1.71, 1.81], [9.15, 6.81, 5.37], [3.38, 10.2, 10.48], [2.28, 1.44, 5.12], [0.22, 9.18, 6.82], [5.0, 3.49, 3.92], [5.95, 3.97, 8.55]], "O": [[2.18, 6.58, 2.28], [1.55, 10.62, 0.53], [3.09, 0.69, 3.33], [8.97, 2.0, 5.86], [4.52, 9.69, 8.81], [4.11, 1.12, 0.93], [4.36, 3.71, 10.08], [6.78, 8.18, 8.25], [1.9, 5.15, 10.07], [3.13, 1.11, 9.29], [6.42, 4.12, 1.98], [5.36, 5.08, 6.98], [8.43, 5.38, 1.62], [1.29, 8.49, 8.45], [2.53, 4.87, 7.64], [3.62, 10.59, 5.88], [10.25, 6.39, 3.55], [8.88, 1.09, 8.74], [0.45, 7.64, 10.69], [6.43, 10.08, 2.31], [8.08, 7.78, 1.03], [7.55, 5.58, 4.5], [0.45, 3.12, 8.62], [1.79, 2.93, 0.22], [2.19, 1.81, 7.14], [0.48, 0.34, 5.67], [9.32, 3.06, 0.52], [9.6, 10.57, 0.72], [6.8, 5.61, 9.68], [3.85, 3.37, 2.13], [4.38, 5.78, 1.05], [3.93, 7.01, 8.29], [10.15, 8.59, 4.92], [9.88, 7.39, 7.16], [7.95, 5.8, 6.98], [4.14, 9.54, 1.54], [1.62, 3.44, 2.82], [0.64, 2.73, 5.12], [3.23, 8.44, 3.67], [7.09, 10.37, 10.33], [0.34, 5.07, 1.42], [7.7, 1.85, 1.88], [4.63, 5.42, 4.44], [5.54, 1.64, 3.03], [5.7, 7.94, 0.08], [0.41, 10.67, 8.32], [3.59, 2.91, 5.08], [5.81, 7.29, 2.6], [6.72, 2.56, 10.06], [4.65, 7.72, 5.83], [6.61, 2.91, 5.0], [4.54, 2.69, 7.8], [6.28, 0.58, 7.38], [9.62, 5.75, 9.74], [7.35, 3.08, 7.42], [0.13, 8.66, 2.41], [9.12, 8.82, 9.16], [3.06, 8.09, 10.59], [0.47, 1.06, 2.92], [9.32, 3.29, 3.52], [8.88, 10.01, 6.7], [9.94, 4.89, 5.68], [7.05, 0.28, 4.91], [1.87, 8.45, 5.8], [1.82, 5.87, 4.88], [7.62, 8.18, 4.94], [9.02, 0.12, 3.59]], "Zr": [[10.6, 1.63, 7.34], [6.05, 6.93, 4.51]]}}, "density": {"method": "The volume that VASP's r²SCAN+rVV10 gave after the learned potential's quench.", "known_error": "It was 4% from the measured density (root mean square) in 45 oxide glasses and dense films.", "g_per_cm3": 7.89}, "thermal_conductivity": {"method": "Calculated by the harmonic theory of Allen and Feldman, in r²SCAN+rVV10 without spin, by our plane-wave PAW DFT code. That relaxed the cell's atoms again at its volume, to 0.003 eV/Å, and found its force constants by perturbation theory, at 500 eV and Γ. They were interpolated to 4×4×4 wavevectors, with the long-ranged forces of the Born charges. A mode's diffusivity sums its couplings to the others by the heat flux, and we gave that sum's delta function a Gaussian's standard deviation of 1.2 meV, which is four spacings of the lower half of the modes. The modes have Bose–Einstein statistics, and the structure is frozen at every temperature. Anharmonicity, the long free paths of sound waves, any electrons' heat and a film's interfaces are left out.", "known_error": "It usually reads low, and it failed its check on films. For about 55 bulk oxide glasses at room temperature, it gave a median 0.8 of the measured value, and 0.65 to 1.1 for eight in ten. About a quarter of those were measured as diffusivities, which we multiplied by our own heat capacities. For 19 oxide and nitride films the median was 0.8 too, but that range was 0.5 to 1.6, and it predicted the changes between one laboratory's films no better than assuming none. In–Zn and In–Ga–Zn oxides read 0.45 to 0.75, and no oxide of Hf or Zr could be checked. Other temperatures are nearly unchecked, and the cold values can be much lower still, as Si₃N₄'s was at 100 K.", "cautions": ["Some of these results are doubtful; see the notes after them."], "at_300_k_w_per_m_k": 0.852, "along_x_y_and_z_at_300_k_w_per_m_k": [0.848, 0.881, 0.827], "by_temperature_w_per_m_k": {"100 K": 0.382, "150 K": 0.548, "200 K": 0.679, "250 K": 0.779, "300 K": 0.852, "400 K": 0.947, "500 K": 1.0, "600 K": 1.03}, "notes_on_the_results": {"cautions": ["In this cell, some interpolated modes away from Γ are imaginary, and are left out."]}}, "dielectric_response": {"method": "Perturbation theory in r²SCAN+rVV10 by our DFT code, on a shifted 2×2×2 mesh, with the ions' part from the harmonic modes at Γ. One soft mode can dominate that part in a cell.", "known_error": "These weren't themselves checked against measurements. In 356 oxide cells both constants were a median 2% above those of a method in VASP, whose static constant erred by about 25% against measured oxides. That one was 1.6 to 1.8 times too high for five of nine films with much La or Zr, and only 0.4 to 0.6 of the four highest measured constants, those of Nb₂O₅, SrTa₂O₆, LaLuO₃ and a bismuth borate.", "electronic_dielectric_constant": 4.05, "static_dielectric_constant": 23.9, "mean_born_charges_e": {"Al": 3.08, "Hf": 4.89, "O": -2.36, "Zr": 5.04}}, "run_times": ["r²SCAN+rVV10 relaxation, perturbation theory with a field and Allen–Feldman sums in our DFT code (103 atoms): 748 s on 16 vCPUs (AMD EPYC)."]}